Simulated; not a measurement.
{"formula": "TiMnRuSb", "space_group": "F-43m", "property": "relaxed structure and formation energy", "method": {"name": "r²SCAN", "program": "dft", "known_error": "On compounds other than oxides and halides in our tests, it missed measured formation enthalpies by 0.06 eV per atom and volumes by 1.6% on average. Its competing phases and elements may have used one too. Put on one zero, their energies agreed within 0.13 meV per atom in nine of ten, but about one magnetic run in fifty ended in another state."}, "notes": ["A learned potential took the relaxation's first steps, and DFT finished it. No distortion of lower symmetry was looked for, except any that an order of spins or orbitals brings, so the crystal may be unstable against one.", "The values with spin–orbit coupling rest on a further run, with no atom moved. All the others leave it out.", "The hull is built from a list of measured and predicted phases of these elements, in the same method. Most of those were relaxed by a learned potential and then loosely by DFT, which in a few left the potential's cell as it was.", "In our tests the cohesive energies of 22 transition metals missed by 0.4 eV per atom on average, and a compound carries its elements' errors in proportion.", "Our list of phases has no other structure of this formula, so none was compared."], "caution": "Some of these results are doubtful; see the notes after them.", "values": {"formation_energy_eV_per_atom": -0.332, "energy_above_hull_meV_per_atom": 204, "cohesive_energy_eV_per_atom": 4.52, "band_gap_eV": 0.42, "gap_is_direct": false, "least_direct_gap_eV": 0.85, "density_g_per_cm3": 9.33, "volume_Å3_per_atom": 14.49, "magnetic_order": "none", "formation_energy_with_spin_orbit_eV_per_atom": -0.328, "band_gap_with_spin_orbit_eV": 0.4, "least_direct_gap_with_spin_orbit_eV": 0.83, "dimensions_of_bonding": 3, "is_polar": false, "nearest_neighbours_Å": {"Mn–Sb": 2.66, "Ti–Mn": 2.66, "Ti–Ru": 2.66}, "neighbours": {"Ti": "4 Mn at 2.66 Å, 4 Ru at 2.66 Å and 6 Sb at 3.07 Å", "Mn": "4 Sb at 2.66 Å, 4 Ti at 2.66 Å and 6 Ru at 3.07 Å", "Ru": "4 Ti at 2.66 Å, 4 Sb at 2.66 Å and 6 Mn at 3.07 Å", "Sb": "4 Mn at 2.66 Å, 4 Ru at 2.66 Å and 6 Ti at 3.07 Å"}, "lowest_mixture_of_other_formulas": [{"formula": "MnSb", "space_group": "P6_3/mmc", "share_of_atoms": 0.5, "formation_energy_eV_per_atom": -0.235, "structure_is_from": "the Materials Project"}, {"formula": "TiRu", "space_group": "Pm-3m", "share_of_atoms": 0.5, "formation_energy_eV_per_atom": -0.839, "structure_is_from": "the Materials Project"}], "energy_above_that_mixture_meV_per_atom": 204}, "structure": {"cell": {"a": 6.143}, "sites": [["Ti", "4a", 0, 0, 0], ["Mn", "4c", 0.25, 0.25, 0.25], ["Ru", "4d", 0.75, 0.75, 0.75], ["Sb", "4b", 0.5, 0.5, 0.5]], "relaxed_in": "r²SCAN", "before_relaxation": {"source": "a calculated one from the Open Quantum Materials Database", "space_group": "F-43m", "cell": {"a": 6.172}, "sites": [["Ti", "4a", 0, 0, 0], ["Mn", "4c", 0.25, 0.25, 0.25], ["Ru", "4d", 0.75, 0.75, 0.75], ["Sb", "4b", 0.5, 0.5, 0.5]]}}, "notes_on_the_results": {"notes": ["With a gap as narrow as this crystal's, r²SCAN can put the wrong valley lowest, as it does in Ge.", "The formation energy is relative to ω-Ti (lower in r²SCAN than its usual form), antiferromagnetic δ-Mn (lower in r²SCAN than its usual form), hcp Ru and rhombohedral Sb.", "No moments survive from a start with parallel spins.", "The band gap is indirect, from Γ to X. The least direct gap lies at Γ.", "In r²SCAN, a gap as narrow as this crystal's is often half the real one, or less."]}, "run_times": {"relaxation_and_ground_state": ["The learned potential PET-OMat, first guess at the structure, which DFT may not use (4 atoms): 11 s on 4 vCPUs (AMD EPYC).", "r²SCAN single point, 4 runs (4 atoms): from 6 s (864 k-points) to 11 s (6×6×6 k-mesh, spin-polarised) on 4 vCPUs (AMD EPYC), summing to 30 s.", "r²SCAN relaxation (4 atoms, 7×7×7 k-mesh, 6 steps): 8 s on 4 vCPUs (AMD EPYC).", "r²SCAN single point with band energies, 2 runs (4 atoms, 7×7×7 k-mesh): 6 s (bands at 5 k-points) and 8 s (bands at 73 k-points) on 4 vCPUs (AMD EPYC).", "r²SCAN+SOC single point with band energies (4 atoms, 6×6×6 k-mesh, bands at 8 k-points): 11 s on 4 vCPUs (AMD EPYC).", "Together these used 4.9 vCPU-minutes."]}}